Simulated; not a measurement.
{"formula": "Sb4(P2Se6)3", "space_group": "P2_1/c", "property": "point defect", "of": {"defect": "Se vacancy", "site": ["Se", "4e", 0.1255, 0.1526, 0.0608]}, "method": {"name": "r²SCAN+rVV10 supercell at one k-point, searched from several starting structures in PBEsol, corrected for its size, and set against HSE06's band edges", "program": "VASP 6.6.1, with our DFT code for the band edges and the permittivity, and pydefect 0.10.1 for the correction", "known_error": "Seven anion vacancies' levels were 0.6 eV from measured ones on average; formation energies were 0.5 eV off for Schottky and Frenkel pairs, nearly all in halides, and a like calculation of neutral oxygen vacancies was 0.8 eV off."}, "notes": ["The remaining notes are on the crystal's structure and ground state.", "The gap in r²SCAN+rVV10 is typically 20 to 30% too narrow, by our tests."], "values": {"host_band_gap_eV": 2.07, "stable_charges": null, "transition_levels": [{"charges": "+2/0", "above_valence_band_eV": 0.38, "below_conduction_band_eV": 1.69}, {"charges": "0/-2", "above_valence_band_eV": null, "below_conduction_band_eV": null}], "formation_energy_with_fermi_level_at_valence_band_top_eV": {"+2": -0.19, "+1": 0.31, "0": 0.58, "-1": 2.45, "-2": 4.05}, "formation_energy_with_fermi_level_in_mid_gap_eV": 0.58, "growth_for_these_energies": {"favours_the_defect": "most", "chemical_potentials_from_elements_at_0_K_eV": {"Se": -0.18}, "in_equilibrium_with": ["elemental P", "solid Sb₂Se₃ from the Materials Project"]}, "opposite_growth": {"chemical_potentials_from_elements_at_0_K_eV": {"Se": 0.0}, "in_equilibrium_with": ["elemental Se"], "adds_to_formation_energy_eV": 0.18}, "capture_of_a_carrier": {"charge_before": 2, "captures": "electron", "zero_phonon_line_eV": 1.57, "relaxation_energy_eV": 0.99, "mean_phonon_energy_meV": 19, "huang_rhys_factor": 51.4, "classical_barrier_to_nonradiative_capture_eV": 0.09, "emission_peak_if_radiative_eV": 0.58, "emission_width_at_300_K_eV": 0.54}}, "structure": {"cell": {"a": 9.553, "b": 7.49, "c": 22.884, "beta": 113.64}, "sites": [["Sb", "4e", 0.0531, 0.0906, 0.343], ["Sb", "4e", 0.3896, 0.2129, 0.6422], ["P", "4e", 0.0752, 0.0704, 0.1439], ["P", "4e", 0.2472, 0.6491, 0.6856], ["P", "4e", 0.4229, 0.5477, 0.9513], ["Se", "4e", 0.1255, 0.1526, 0.0608], ["Se", "4e", 0.1483, 0.0537, 0.8811], ["Se", "4e", 0.1491, 0.2258, 0.7176], ["Se", "4e", 0.1578, 0.6498, 0.1077], ["Se", "4e", 0.1985, 0.5766, 0.9575], ["Se", "4e", 0.2242, 0.7487, 0.2698], ["Se", "4e", 0.4327, 0.1423, 0.3829], ["Se", "4e", 0.4739, 0.5356, 0.7025], ["Se", "4e", 0.4823, 0.1834, 0.053]], "relaxed_in": "r²SCAN+rVV10", "starting_structure": "a calculated one from the Materials Project"}, "ground_state": {"method": "r²SCAN+rVV10", "program": "our DFT code", "energy_above_hull_meV_per_atom": 0, "magnetic_order": "none"}, "notes_on_the_results": {"notes": ["Charges from +2 to −2 were calculated, in a supercell of 112 atoms whose images lie 12.1 Å apart. There, at one mean-value k-point, away from Γ, VASP relaxed 17 defect structures with PBEsol, and then, with r²SCAN+rVV10, the best at each charge that the defect held. A relaxation stops, often at its first step in the second functional, once it is predicted to gain under 4 meV more in the first or 8 meV in the second, and that gain is counted. One that runs out of steps may have up to 50 meV left. The size correction (after Kumagai and Oba) uses a static permittivity of 13 to 50 by axis. Of three sites it is on the one that is lowest at a charge of 0, by 0.10 and 0.24 eV in PBEsol. Its other charges were started only there, and on another site its levels may differ. Of the nine sites that Se has, only three were calculated.", "Aligned by the mean electrostatic potential, HSE06's valence-band top lies 0.24 eV below r²SCAN+rVV10's, and its conduction-band bottom 0.18 eV above r²SCAN+rVV10's, whose gap is 1.65 eV with the supercell's settings. These values leave out spin–orbit coupling, which narrows the ground state's gap by 0.04 eV. Unless it is said below, a deep level stays put while those edges move, so its depth changes by that edge's shift.", "The level (+2/0) takes more than one electron at once (negative U), and there the charge +1 lies 0.12 eV higher.", "At a charge of 0, its nearest P (at first 2.23 Å away) moves about 0.25 Å inwards, and its nearest Sb (at first 2.66 Å away) moves about 0.7 Å outwards, and 5 atoms have between them formed 3 Sb–Se bonds of 2.89 to 3.08 Å. At a charge of +2, its nearest P (at first 2.23 Å away) moves about 0.65 Å outwards, and its nearest Sb (at first 2.66 Å away) moves about 0.75 Å outwards. At a charge of −2, its nearest P (at first 2.23 Å away) moves about 0.35 Å inwards, and its nearest Sb (at first 2.66 Å away) moves about 0.1 Å inwards.", "At a charge of +2 the defect can capture an electron from the conduction-band bottom, which frees 1.57 eV. The atoms then move, by 8.2 amu^½ Å in mass-weighted distance, and give 0.99 eV to phonons, so the emission peaks at 0.58 eV. Of that relaxation, 0.08 eV is the correction for the cell's size, mostly for the ions' polarisation beyond it. The motion and its forces are only those within the cell. By the forces that set off that motion, the phonons' mean energy is 19 meV, and so the Huang–Rhys factor is 51. That makes the band 0.32 eV wide at half its height in the cold, and 0.54 eV at 300 K. The two states' parabolas cross 0.09 eV up, which is the classical barrier to capture without light. Any error in HSE06's gap passes into these energies. This capture is at the level (+2/+1), 0.50 eV above the valence-band top and 1.57 eV below the conduction-band bottom. That isn't among the levels above, since the state at a charge of +1 misses being stable by 0.12 eV where it comes nearest. In that state, with one unpaired electron and 66% of the atoms' spin on two Se and one P, its nearest P (at first 2.23 Å away) moves about 0.05 Å outwards, and its nearest Sb (at first 2.66 Å away) moves about 0.7 Å outwards. Stiff modes rule the phonons' mean energy, so the Huang–Rhys factor is a lower bound. In our tests in GaN, this method's emission peaks were 0.15 to 0.9 eV too low.", "This method gives each carrier all of its band edge's move from r²SCAN to HSE06, or none of it, though a carrier may really take a part. Carriers that several atoms near the defect share are given none, which may leave the calculated state too low at a charge of +1. Carriers in a wide orbital are given all of it, which raises the calculated state by 0.2 eV at a charge of −1, and may be too much. That leaves the list of stable charges and the level (0/−2) unsettled.", "These numbers aren't settled, and are only for information. The charges that came out stable are +2, 0 and −2. Counted from the valence-band top, the runs put the level (0/−2) at 1.74 eV.", "With the Fermi level less than 0.10 eV above the valence-band top, or less than 0.05 eV below the conduction-band bottom, its energy is below zero, so it would form until it had pushed the Fermi level back."]}, "run_times": {"this_property": ["Our DFT code, r²SCAN single point, 2 runs (56 atoms): 18 s (9 k-points) and 47 s (32 k-points) on 16 vCPUs (AMD EPYC).", "Our DFT code, r²SCAN single point with band energies, 4 runs (56 atoms): from 33 s (18 k-points, bands at 4 k-points) to 1.9 min (9 k-points, bands at 32 k-points) on 16 vCPUs, summing to 4.7 min.", "Our DFT code, HSE06 single point with band energies (56 atoms, 4 k-points, bands at 3 k-points): 2.7 h on 32 vCPUs (AMD EPYC).", "Our DFT code, r²SCAN DFPT Γ-point phonons, permittivity and Born charges with their ground state (56 atoms, 12 k-points, 24-point k-mesh for the density and further k-points of its own for the field's response): 22 min on 16 vCPUs (AMD EPYC).", "Our DFT code, r²SCAN DFPT Γ-point phonons with their ground state (56 atoms, 40 k-points): 34 min on 16 vCPUs (AMD EPYC).", "pydefect, finite-size charge corrections, 18 runs: 2 to 4 s each on 4 vCPUs (AMD EPYC), summing to 57 s.", "Its runs, timed or not, include those on the perfect crystal, and any on an element, but not those behind its hull of competing phases."]}}